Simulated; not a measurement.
{"formula": "GaSe", "space_group": "R3m", "property": "Seebeck coefficient against doping and temperature", "of": {"carriers": "holes"}, "method": {"name": "Boltzmann equation at a constant relaxation time, on r²SCAN's bands with spin–orbit coupling and without rVV10", "program": "The DFT code and BoltzTraP2 26.3.1", "known_error": "In our only tests with gaps over 1 eV in r²SCAN, on three oxides and TiCoSb, whose gaps reach 2.2 eV, it fell short of all 14 measured coefficients, typically by a third. Our checks add no k-points between the lines that a note describes, so a value can occasionally be off by several times what they show, above all where many bands cross near an edge, as in a supercell."}, "notes": ["Each mass is that of one parabolic band with as many holes and the same conductivity or Seebeck coefficient.", "The values without an axis are for grains of all orientations side by side.", "While one sign of carrier conducts, the coefficient depends on how the relaxation time changes with energy, and not on its length. The second set of values has scattering in proportion to the density of states, which in doped crystals missed measurements by more, nearly always falling short, and sometimes had the wrong sign.", "The highest power factor is sought among the dopings of 10¹⁷ to 10²¹ per cm³ that give the coefficient the carriers' own sign, and leave the Fermi level within 0.5 eV of the gap.", "Doping only moves the Fermi level in the static crystal's bands, which is crude at 10²¹ per cm³. Phonon drag and polarons are left out, and whether the crystal can be so doped or so heated isn't calculated.", "The remaining notes are on the crystal's structure and ground state.", "The gap in r²SCAN+rVV10 is typically 20 to 30% too narrow, by our tests."], "structure": {"cell": {"a": 3.755, "c": 24.095}, "sites": [["Ga", "3a", 0, 0, 0], ["Ga", "3a", 0, 0, 0.1009], ["Se", "3a", 0, 0, 0.2853], ["Se", "3a", 0, 0, 0.4823]], "relaxed_in": "r²SCAN+rVV10", "starting_structure": "a calculated one from the Materials Project"}, "values": {"net_doping_per_cm3": [1e+18, 1e+19, 1e+20, 1e+21], "seebeck_coefficient_microvolt_per_K": {"300 K": [433, 240, 85, 20], "600 K": [525, 328, 149, 41], "900 K": [579, 382, 194, 60]}, "seebeck_coefficient_with_scattering_by_density_of_states_microvolt_per_K": {"300 K": [382, 193, 53, 7], "600 K": [473, 277, 105, 15], "900 K": [526, 329, 145, 24]}, "seebeck_coefficient_by_axis_microvolt_per_K": {"a": {"300 K": [445, 253, 98, 28], "600 K": [546, 350, 170, 54], "900 K": [605, 409, 220, 80]}, "c": {"300 K": [430, 238, 82, 17], "600 K": [520, 323, 143, 34], "900 K": [572, 374, 186, 50]}}, "conductivity_over_relaxation_time_1e18_per_ohm_m_s": {"300 K": [0.075, 0.74, 6.5, 43], "600 K": [0.066, 0.66, 6.1, 43], "900 K": [0.06, 0.6, 5.7, 42]}, "conductivity_over_relaxation_time_by_axis_1e18_per_ohm_m_s": {"a": {"300 K": [0.019, 0.19, 1.9, 21], "600 K": [0.02, 0.2, 2.0, 21], "900 K": [0.02, 0.2, 2.0, 21]}, "c": {"300 K": [0.19, 1.8, 16, 88], "600 K": [0.16, 1.6, 14, 86], "900 K": [0.14, 1.4, 13, 84]}}, "undoped_seebeck_coefficient_microvolt_per_K": {"600 K": -200, "900 K": -145}, "undoped_seebeck_coefficient_with_scattering_by_density_of_states_microvolt_per_K": {"600 K": -146, "900 K": 145}, "undoped_seebeck_coefficient_by_axis_microvolt_per_K": {"a": {"600 K": -974, "900 K": -679}, "c": {"600 K": 523, "900 K": 394}}, "undoped_conductivity_over_relaxation_time_1e18_per_ohm_m_s": {"600 K": 5.3e-06, "900 K": 0.0012}, "undoped_conductivity_over_relaxation_time_by_axis_1e18_per_ohm_m_s": {"a": {"600 K": 3.8e-06, "900 K": 0.00087}, "c": {"600 K": 8.2e-06, "900 K": 0.0017}}, "undoped_carriers_of_each_sign_per_cm3": {"600 K": 35000000000000.0, "900 K": 8800000000000000.0}, "fermi_level_below_the_valence_band_top_eV": {"300 K": [-0.07, 0.0, 0.11, 0.46], "600 K": [-0.19, -0.07, 0.09, 0.46], "900 K": [-0.34, -0.16, 0.05, 0.45]}, "conductivity_mass_in_electron_masses": {"300 K": [0.37, 0.38, 0.44, 0.65], "600 K": [0.42, 0.43, 0.46, 0.66], "900 K": [0.47, 0.47, 0.5, 0.67]}, "seebeck_mass_in_electron_masses": {"300 K": [0.62, 0.63, 0.64, 0.67], "600 K": [0.64, 0.64, 0.65, 0.68], "900 K": [0.65, 0.65, 0.66, 0.68]}, "highest_power_factor_over_relaxation_time_1e10_W_per_m_K2_s": {"300 K": 5.3, "600 K": 13, "900 K": 23}, "doping_at_that_power_factor_per_cm3": {"300 K": 4e+19, "600 K": 1e+20, "900 K": 2e+20}, "seebeck_coefficient_at_that_power_factor_microvolt_per_K": {"300 K": 143, "600 K": 146, "900 K": 150}, "gap_of_these_bands_eV": 1.44}, "ground_state": {"method": "r²SCAN+rVV10", "program": "dft", "energy_above_hull_meV_per_atom": 0, "magnetic_order": "none"}, "notes_on_the_results": {"notes": ["The bands have a gap of 1.44 eV, against a gap of 1.46 eV without spin–orbit coupling.", "Within 0.3 eV of their top, the valence bands have maxima at the zone-boundary point k = (0, 0, 1.5) (one valley). Here k is in the reciprocal axes of the conventional cell. Valleys with a barrier of under 15 meV between them count as one. Where two bands cross, the interpolation can make the crossing look like a valley.", "The sums count the calculated bands' states within 1.2 eV of the band edges, with BoltzTraP2's limit on the Fermi function's argument (fd._FD_XMAX) set to 60. For the second set, our script finds the mean squared velocity at each energy in bins of 0.005 meV, on up to eight randomly shifted k-meshes.", "BoltzTraP2 interpolated the bands from 1,138 k-points that symmetry leaves distinct, and misses further points near the edges by about 1 meV. The crystal's lattice planes lie up to 8.0 Å apart, so each k-point near a band edge was put on a line of 16 across the zone, at right angles to those planes. As a check, the sums were repeated with lines of half as many, and with a Fourier series that is smoother from one line to the next, each time with other random shifts. That changes the given tables of Seebeck coefficients and conductivities by 5% or less, with a coefficient's size taken as at least 86 μV/K and at most 500.", "The undoped values hang on the gap, and the coefficient above all on the assumption that electrons and holes have the same relaxation time. At 900 K the two sets disagree even in its sign, so the bands alone don't settle it. At 600 and 900 K they hold only for a perfect crystal, since a real one's defects can outnumber so few carriers. At 300 K so few carriers cross the gap that they aren't given."]}, "run_times": {"this_property": ["r²SCAN single point, 2 runs (4 atoms): 2 s (100 k-points) and 12 s (400 k-points) on 4 vCPUs.", "r²SCAN single point with band energies, 3 runs (4 atoms, 100 k-points): from 3 s (bands at 12 k-points) to 10 s (bands at 25 k-points) on 4 vCPUs, summing to 19 s.", "r²SCAN+SOC single point with band energies, 6 runs (4 atoms, 100 k-points): from 32 s (bands at 34 k-points) to 3.6 min (bands at 197 k-points) on 4 vCPUs, summing to 8.5 min.", "r²SCAN+SOC single point with band energies, 2 runs (4 atoms, 100 k-points): 17 s (bands at 134 k-points) and 21 s (bands at 174 k-points) on 16 vCPUs (AMD EPYC).", "BoltzTraP2, band interpolation and Boltzmann transport, 3 runs (4 atoms, 8 bands): from 39 s to 71 s (both of those: 1,138 irreducible k-points) on 4 vCPUs (AMD EPYC), summing to 2.6 min.", "BoltzTraP2, band interpolation and search for valleys (4 atoms, 8 bands, 356 irreducible k-points): 25 s on 4 vCPUs (AMD EPYC).", "Together these used 58 vCPU-minutes."]}}